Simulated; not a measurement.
{"formula": "Mg5InSn4", "space_group": "P4/mmm", "property": "plasma frequency and Fermi velocity", "method": {"name": "r²SCAN", "program": "The DFT code and BoltzTraP2 26.3.1", "known_error": "In our tests on 28 metals, its plasma frequencies missed the measured ones by 13% in the median and were mostly too high, most of all in the magnets Fe and FeSn, at 1.7 and 2.6 times the measured."}, "notes": ["BoltzTraP2 interpolated the bands from 10608 irreducible k-points. The sums over the Fermi surface are at 300 K, without spin–orbit coupling. The plasma frequency is Drude's, unscreened. All electrons are taken to have one mean free path λ, which isn't calculated. Correlations that make electrons heavier are left out.", "The remaining notes are on the crystal's structure and ground state.", "r²SCAN puts grey tin, the reference for Sn, about 0.1 eV per atom too far below white tin, the metal (against the real difference in Mehl et al., arXiv:2010.07168). So a metal's formation energy can be about 0.1 eV too high for each Sn atom, as our fit to measured intermetallics also finds, with a wide scatter. That changes its energy above the hull only where elemental Sn is a competing phase."], "values": {"plasma_frequency_eV": 9.66, "rms_fermi_velocity_1e5_m_per_s": 14.2, "resistivity_times_mean_free_path_1e-16_ohm_m2": 7.67, "lowest_plasma_frequency_eV": 9.1, "highest_plasma_frequency_eV": 9.94, "resistivity_times_mean_free_path_along_best_axis_1e-16_ohm_m2": 7.21, "resistivity_times_mean_free_path_along_worst_axis_1e-16_ohm_m2": 8.79}, "structure": {"cell": {"a": 3.729, "c": 16.964}, "sites": [["Mg", "1a", 0, 0, 0], ["Mg", "2g", 0, 0, 0.2015], ["Mg", "2g", 0, 0, 0.4006], ["In", "1d", 0.5, 0.5, 0.5], ["Sn", "2h", 0.5, 0.5, 0.1003], ["Sn", "2h", 0.5, 0.5, 0.3016]], "relaxed_in": "r²SCAN", "starting_structure": "a calculated one from the Alexandria database"}, "ground_state": {"method": "r²SCAN", "program": "dft", "energy_above_hull_meV_per_atom": 144, "magnetic_order": "none"}, "notes_on_the_results": {"notes": ["The plasma frequency is 9.94 eV in the ab plane and 9.10 along c, with a root mean square of 9.66. On their own k-mesh, these sums have 0.42 states per eV and atom at the Fermi level.", "The resistivity times λ is 7.21 × 10⁻¹⁶ Ω m² in the ab plane and 8.79 along c, with a harmonic mean of 7.67."]}, "run_times": {"this_property": ["r²SCAN single point with band energies (10 atoms, 256 k-points, bands at 45 k-points): 12 s on 4 vCPUs (AMD EPYC).", "r²SCAN single point with band energies, 19 runs (10 atoms, 256 k-points): from 10 s (bands at 108 k-points) to 54 s (bands at 1,768 k-points) on 16 vCPUs, summing to 9.0 min.", "BoltzTraP2, band interpolation and Boltzmann transport, 5 runs (10 atoms): from 15 s (13 bands, 588 irreducible k-points) to 38 s (14 bands, 1,512 irreducible k-points) on 4 vCPUs (AMD EPYC), summing to 2.1 min.", "BoltzTraP2, band interpolation and Boltzmann transport, 2 runs (10 atoms, 14 bands): 95 s (3,900 irreducible k-points) and 11 min (10,608 irreducible k-points) on 32 vCPUs (AMD EPYC).", "Together these used 9.3 vCPU-hours."]}}